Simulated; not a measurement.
{"formula": "Ti2CrIr", "space_group": "P4/mmm", "property": "plasma frequency and Fermi velocity", "method": {"name": "r²SCAN", "program": "The DFT code and BoltzTraP2 26.3.1", "known_error": "In our tests on 28 metals, its plasma frequencies missed the measured ones by 13% in the median and were mostly too high, most of all in the magnets Fe and FeSn, at 1.7 and 2.6 times the measured."}, "notes": ["BoltzTraP2 interpolated the bands from 315 irreducible k-points. The sums over the Fermi surface are at 300 K, without spin–orbit coupling. The plasma frequency is Drude's, unscreened. All electrons are taken to have one mean free path λ, which isn't calculated. Correlations that make electrons heavier are left out.", "These are the figures of the magnetic order that is given, and can change much with that order.", "The remaining notes are on the crystal's structure and ground state.", "r²SCAN puts the magnetic metals Cr, Fe and Co too low in energy beside many of their compounds, so one that has been made can seem unstable, most of all where that element is among its competing phases.", "r²SCAN can give a metal moments that are too large, or that the real one lacks, and can choose the wrong order."], "caution": "The crystal's structure or ground state is in some doubt; see the notes after the results.", "values": {"plasma_frequency_eV": 4.24, "rms_fermi_velocity_1e5_m_per_s": 4.54, "resistivity_times_mean_free_path_1e-16_ohm_m2": 13.4, "lowest_plasma_frequency_eV": 4.2, "highest_plasma_frequency_eV": 4.32, "resistivity_times_mean_free_path_along_best_axis_1e-16_ohm_m2": 11.9, "resistivity_times_mean_free_path_along_worst_axis_1e-16_ohm_m2": 14.3, "spin_polarisation_of_current_percent": -41}, "structure": {"cell": {"a": 4.369, "c": 3.028}, "sites": [["Ti", "2e", 0, 0.5, 0.5], ["Cr", "1a", 0, 0, 0], ["Ir", "1c", 0.5, 0.5, 0]], "relaxed_in": "r²SCAN", "starting_structure": "a calculated one from the Open Quantum Materials Database"}, "ground_state": {"method": "r²SCAN", "program": "dft", "energy_above_hull_meV_per_atom": 18, "magnetic_order": "ferromagnetic"}, "notes_on_the_results": {"notes": ["The plasma frequency is 4.20 eV in the ab plane and 4.32 along c, with a root mean square of 4.24.", "The resistivity times λ is 14.3 × 10⁻¹⁶ Ω m² in the ab plane and 11.9 along c, with a harmonic mean of 13.4.", "The mean plasma frequency is 2.31 eV for the majority spin and 3.56 eV for the minority spin, which add in squares. In these sums the two spins have 0.08 and 0.40 states per eV and atom, with root-mean-square velocities of 6.18 and 4.16 × 10⁵ m/s. With one relaxation time, the current's spin polarisation is 41%, in favour of the minority spin.", "The remaining notes are on the crystal's structure and ground state.", "Another structure of this formula, one from the Materials Project in space group Fm-3m, lies 11 meV per atom below the crystal."]}, "run_times": {"this_property": ["r²SCAN single point with band energies, 3 runs (4 atoms, 3,564 k-points, spin-polarised): from 11 s (bands at 135 k-points) to 12 s (bands at 320 k-points) on 16 vCPUs (Intel Xeon), summing to 34 s.", "BoltzTraP2, band interpolation and Boltzmann transport, 2 runs (4 atoms, 12 bands): 10 s (135 irreducible k-points) and 11 s (315 irreducible k-points) on 4 vCPUs (Intel Xeon).", "Together these used 10 vCPU-minutes."]}}